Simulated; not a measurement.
{"formula": "Sr4GeBi", "space_group": "C2/c", "property": "relaxed structure and formation energy", "method": {"name": "r²SCAN", "program": "our DFT code", "known_error": "On alloys and other crystals with few anions or none in our tests, it missed measured formation enthalpies by 0.05 eV per atom and volumes by 1.5% on average. Its competing phases and elements may have used any of our builds. Put on one zero, their energies agreed within 0.13 meV per atom in nine of ten, but about one magnetic run in fifty ended in another state."}, "notes": ["A learned potential took the relaxation's first steps, and DFT finished it. No distortion of lower symmetry was looked for, except any that an order of spins or orbitals brings, so the crystal may be unstable against one.", "The values with spin–orbit coupling rest on a further run, with no atom moved and the spins started along c. All the others leave it out. In our tests on six compounds, our DFT code and VASP differed by 0.01 eV per atom on average in the coupling's effect on the formation energy.", "The hull is built from a list of measured and predicted phases of these elements, in the same method. Most of those were relaxed by a learned potential and then loosely by DFT, which in a few left the potential's cell as it was.", "Without spin–orbit coupling, which lowers free atoms of Tl, Pb, Bi and Po, the cohesive energy is too high.", "The states at the Fermi level are averaged over about 0.1 eV.", "A label such as Sr1 counts that element's sites, in the structure's order.", "The formation energy is relative to fcc Sr (ferromagnetic in r²SCAN, unlike the real metal; the moments lower that metal by about 8 meV per Sr atom), diamond Ge and rhombohedral Bi.", "Our list of phases has no other structure of this formula, so none was compared."], "caution": "Some of these results are doubtful; see the notes after them.", "values": {"formation_energy_eV_per_atom": -0.727, "energy_above_hull_meV_per_atom": 86, "cohesive_energy_eV_per_atom": 2.95, "band_gap_eV": 0.0, "states_at_fermi_level_per_eV_per_atom": 0.23, "unenhanced_sommerfeld_coefficient_mJ_per_K2_per_mol_of_atoms": 0.55, "density_g_per_cm3": 4.48, "volume_Å3_per_atom": 39.03, "magnetic_order": "ferromagnetic", "kind_of_order_is_decided_in_this_method": false, "net_moment_μB_per_formula_unit": 0.31, "formation_energy_with_spin_orbit_eV_per_atom": -0.717, "band_gap_with_spin_orbit_eV": 0.0, "states_at_fermi_level_with_spin_orbit_per_eV_per_atom": 0.19, "dimensions_of_bonding": 3, "is_polar": false, "nearest_neighbours_Å": {"Sr–Ge": 3.24, "Sr–Bi": 3.48}, "neighbours": {"Sr1": "2 Ge at 3.30 and 3.33 Å, 2 Bi at 3.51 and 3.52 Å and 8 Sr at 3.79 to 4.37 Å", "Sr2": "2 Ge at 3.24 and 3.25 Å, 2 Bi at 3.48 and 3.55 Å and 7 Sr at 3.79 to 4.24 Å", "Ge": "8 Sr at 3.24 to 3.33 Å", "Bi": "8 Sr at 3.48 to 3.55 Å"}, "shortest_distances_of_other_pairs_Å": {"Ge–Ge": 3.67}, "lowest_mixture_of_other_formulas": [{"formula": "Sr5GeBi2", "space_group": "Pnma", "share_of_atoms": 0.667, "formation_energy_eV_per_atom": -0.977, "structure_is_by_analogy": true}, {"formula": "Sr2Ge", "space_group": "Pnma", "share_of_atoms": 0.25, "formation_energy_eV_per_atom": -0.649, "structure_is_from": "the Materials Project"}, {"formula": "Sr", "share_of_atoms": 0.083}], "energy_above_that_mixture_meV_per_atom": 86}, "structure": {"cell": {"a": 10.284, "b": 14.734, "c": 7.339, "beta": 122.61}, "sites": [["Sr", "8f", 0.1163, 0.1745, 0.0952], ["Sr", "8f", 0.2092, 0.4385, 0.2835], ["Ge", "4e", 0, 0.9984, 0.25], ["Bi", "4e", 0, 0.636, 0.25]], "relaxed_in": "r²SCAN", "before_relaxation": {"source": "a calculated one from the Alexandria database", "space_group": "C2/c", "cell": {"a": 10.314, "b": 14.788, "c": 7.362, "beta": 122.26}, "sites": [["Sr", "8f", 0.1156, 0.1729, 0.092], ["Sr", "8f", 0.2105, 0.4374, 0.2868], ["Ge", "4e", 0, 0.9984, 0.25], ["Bi", "4e", 0, 0.6357, 0.25]]}}, "notes_on_the_results": {"notes": ["The magnetic order is undecided, since no order with opposed spins was tried. DFT often gives a metal weak moments that the real one lacks, so this one's may not be real.", "Its electrons could fill whole bands, but these overlap the next by at least 0.74 eV."]}, "run_times": {"relaxation_and_ground_state": ["The learned potential PET-MAD, first guess at the structure, which DFT may not use (12 atoms): 14 s on 4 vCPUs (AMD EPYC).", "Our DFT code, r²SCAN single point (12 atoms, 24 k-points, spin-polarised): 30 s on 4 vCPUs (Intel Xeon).", "Our DFT code, r²SCAN single point, 3 runs (12 atoms, 105 k-points, light settings): from 6 s to 21 s (spin-polarised) on 16 vCPUs (AMD EPYC), summing to 44 s.", "Our DFT code, r²SCAN relaxation, 4 runs (12 atoms): from 18 s (90 k-points, 6 steps) to 77 s (245 k-points, spin-polarised, 5 steps) on 16 vCPUs, summing to 2.8 min.", "Our DFT code, r²SCAN single point with band energies (12 atoms, 245 k-points, bands at 145 k-points, spin-polarised): 2.0 min on 16 vCPUs (Intel Xeon).", "Our DFT code, r²SCAN single point with density of states (12 atoms, 40 k-points, 320-point k-mesh for the density of states, spin-polarised): 33 s on 16 vCPUs (AMD EPYC).", "Our DFT code, r²SCAN+SOC single point with density of states (12 atoms, 40 k-points, 320-point k-mesh for the density of states): 2.0 min on 16 vCPUs (AMD EPYC).", "Together these used 2.2 vCPU-hours."]}}